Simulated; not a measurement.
{"formula": "Cu2MnGeTe4", "space_group": "I-42m", "property": "altermagnetism and spin splitting", "method": {"name": "r²SCAN+rVV10", "program": "our DFT code", "known_error": "Its classing of a given order agreed with a second analysis for all 137 antiferromagnets in our tests, so it is as sure as the calculated order and structure."}, "notes": ["These values belong to the calculated collinear order, which may well not be the real one, and another order would have others.", "In the calculated order, spins are opposed in half of the Mn–Mn pairs at 6.08 Å and in half at 7.33 Å. The real crystal's pattern can be another.", "The values leave out spin–orbit coupling.", "The remaining notes are on the crystal's structure and ground state.", "The ground state's band edges weren't searched for again with spin–orbit coupling, so its gap with that may be too wide. The ground state's two gaps alone don't show whether spin–orbit coupling has inverted the bands.", "r²SCAN+rVV10 can choose the wrong magnetic order, or give one to a crystal that really has none."], "caution": "The crystal's structure or ground state is in some doubt; see the notes after the results.", "values": {"is_altermagnet": false, "largest_spin_moment_within_a_sphere_μB": 4.32}, "structure": {"cell": {"a": 6.079, "c": 11.873}, "sites": [["Cu", "4d", 0, 0.5, 0.25], ["Mn", "2a", 0, 0, 0], ["Ge", "2b", 0, 0, 0.5], ["Te", "8i", 0.2433, 0.2433, 0.3658]], "relaxed_in": "r²SCAN+rVV10", "starting_structure": "a calculated one from the Materials Project"}, "ground_state": {"method": "r²SCAN+rVV10", "program": "our DFT code", "energy_above_hull_meV_per_atom": 26, "magnetic_order": "antiferromagnetic"}, "repeats": [{"of": "an analysis of altermagnetism", "report": ["VASP calculated it again in r²SCAN+rVV10, from its magnetic order and with no atom moved. The largest moment in an atom's sphere is 4.32 μB, where it was 4.32.", "Spin symmetry: it isn't an altermagnet, since a translation takes one spin's atoms to the other's, which makes the two spins' bands the same at every k-point. None of the orders that the ground state searched is one.", "VASP made no search of its own for magnetic orders."], "run_times": {"this_calculation": ["VASP, r²SCAN+rVV10 single point, 2 runs (16 atoms, spin-polarised): 2.6 min (15 k-points, light settings) and 15 min (64 k-points) on 16 vCPUs (AMD EPYC)."]}}], "notes_on_the_results": {"notes": ["It isn't an altermagnet, since a translation takes one spin's atoms to the other's, which makes the two spins' bands the same at every k-point. None of the orders that were searched is one.", "The remaining notes are on the crystal's structure and ground state.", "Calculated moments can open a gap as narrow as this crystal's in one that is really a metal, as r²SCAN's do in TaSe₂, though a real gap may also be wider."]}}